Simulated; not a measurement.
{"material": "amorphous SiO₂/largely crystalline HfO₂ with an oxide layer of 75% Nb and 25% Dy", "family": "dipole layers between amorphous silica and largely crystalline hafnia", "design": {"dopant": "Dy", "codopant": "Nb", "share": 75}, "added_cations_1e14_per_cm2": {"Dy": 1.81, "Nb": 5.44}, "method": "Learned potentials made this structure. NEP89 quenched the two films, and PET-MAD relaxed them, and then, with every mass set to 25 u, melted the middle of the stack at 5000 K, held it at 3200 K for 4.5 ps, cooled it to 1400 K in 9 ps and then to 100 K, and relaxed it. r²SCAN in our DFT code at 500 eV (PAW, Γ point, dipole correction) then relaxed it for up to 12 steps, towards 0.12 eV/Å. Atoms tagged 0 stayed where the potentials put them, and those tagged 2 moved as one body. The undoped stacks' and crystalline oxides' values were calculated beforehand in our DFT code, with the same PAW files. A threshold shift is the vacuum step of a blank, which is the same stack with a layer of HfO₂, less this stack's. The learned potential is poor for open 4f shells, so it melted Y in place of Dy, and only the DFT relaxation tells the two apart. There Dy is trivalent, with its 4f electrons held in the core, so their levels are left out of the gap.", "check_against_measurements": "This method missed its check: for six elements, differences between mean shifts were 0.32 V off, where 0.25 was allowed and predicting no change gives 0.44. That supports a large change's direction, and not its size. The other quantities are unchecked. Measured with Dy alone, in other stacks: about −0.25 V from a 1 nm cap, of which an unknown share reached the interface (Van Elshocht et al., Journal of Vacuum Science and Technology B 27, 209, 2009). No measured shift was compared for Nb.", "limits": "There is no silicon channel, gate metal or fixed charge, and the layer was put at the interface by hand. The potentials have no explicit long-range electrostatics. PET-MAD's energies favour large dipoles more than r²SCAN's do, so it probably exaggerates differences between layers. The slab's free faces can set its gap. The melt's height is fixed by an assumed volume for each oxide, which the added thickness mostly repeats.", "note": "This is one small glass. Its step scatters from glass to glass by 0.6 to 1.2 V, depending on the layer, so only the mean of many is a prediction. A state's shares are as our DFT code divides it among the atoms, and another division would give other shares.", "caution": "Some of these results are doubtful; see the notes after them.", "zero_of_the_shifts": "The blank only adds HfO₂ to HfO₂, which should shift nothing, yet its vacuum step lies 0.26 ± 0.05 V from that of the stack with no layer, for an unknown cause. So the zero of these shifts is unsure by about that much, and those from the blank were mostly more negative than the measured ones. This layer's mean shift is negative from the blank and positive from the stack with no layer, so the calculation doesn't show which way it moves a threshold.", "threshold_shift_of_all_cells_V": {"mean": -0.151, "standard_error": 0.07, "cells": 128, "mean_from_the_stack_with_no_layer": 0.113}, "r2SCAN": {"vacuum_step_hafnia_less_silica_eV": -1.467, "slab_gap_eV": 3.565, "highest_filled_state_shares": {"O": 0.95, "Si": 0.0, "Hf": 0.05, "Nb": 0.0, "Dy": 0.0}, "lowest_empty_state_shares": {"O": 0.32, "Si": 0.01, "Hf": 0.03, "Nb": 0.63, "Dy": 0.0}, "threshold_shift_V": 0.412, "largest_force_left_eV_per_angstrom": 0.115, "dopants": {"Dy": {"effective_coordination_number": 4.9, "oxygen_bond_angstrom": 2.241, "share_of_its_oxygens_on_Si": 0.09, "share_of_its_oxygens_on_Hf": 0.55}, "Nb": {"effective_coordination_number": 4.51, "oxygen_bond_angstrom": 1.901, "share_of_its_oxygens_on_Si": 0.26, "share_of_its_oxygens_on_Hf": 0.52}}, "Si_O_Si_bridges": 44, "oxygens_on_one_Si": 8, "O_O_bonds": 0}, "structure_from_the_learned_potentials": {"cell_angstrom": [10.5, 10.5, 30.0], "elements": "O Si O O O Si Si Si Si O O Si O O Si O O Si O O O Si O O O O O Si Si Si O O O O O Si O Si O Si O O O Si Si O O O Si Si O O Si O Si O O O O O O Si O O Si O O O O O O Si Hf O O Hf O Hf O Hf O O Hf O Hf O O O O O Hf Hf Hf O O Hf O O O Hf O Hf O Hf O O O O Hf Hf Hf Hf O Hf O O O Hf O O O O O Hf O Hf O O O O Hf O O O O Hf O O O O O Hf O O O O O O O O O O O O Nb Nb O O Nb O Nb Nb Dy O O O O Nb O Dy", "tags": "00010110100001111010110111100011010001011100000110011110100001100101011122221121112222111111222122112222111122111222211221212211111221112122221111111111111111111111111111", "positions_angstrom": [[9.705, 2.914, 5.435], [5.353, 4.503, 6.846], [2.316, 9.972, 5.96], [6.214, 3.703, 10.747], [0.91, 6.389, 7.776], [9.058, 6.112, 12.767], [5.037, 10.328, 11.856], [0.956, 6.766, 6.176], [8.801, 9.282, 10.615], [6.154, 0.969, 8.041], [7.594, 1.298, 5.873], [10.492, 2.656, 8.586], [0.578, 3.699, 7.49], [7.374, 9.108, 9.771], [5.065, 2.592, 11.058], [1.38, 7.419, 10.071], [1.968, 10.36, 10.523], [9.18, 1.547, 6.212], [5.035, 10.028, 10.265], [6.654, 5.392, 6.467], [0.817, 3.949, 11.98], [1.986, 10.251, 12.142], [1.204, 1.643, 8.963], [9.354, 0.729, 14.596], [7.786, 7.163, 12.82], [5.609, 1.367, 11.994], [8.813, 4.832, 11.786], [7.882, 5.614, 7.472], [3.874, 9.891, 6.496], [2.011, 6.292, 8.961], [9.087, 5.518, 14.299], [6.49, 6.346, 10.122], [5.508, 2.968, 6.329], [1.343, 8.812, 12.457], [10.183, 0.298, 5.862], [0.75, 9.684, 6.425], [4.953, 0.424, 5.794], [7.588, 7.472, 9.64], [9.308, 1.839, 7.81], [1.307, 7.392, 11.694], [9.899, 10.326, 10.105], [3.878, 3.385, 11.773], [0.666, 5.363, 5.353], [6.073, 1.426, 6.476], [3.725, 6.947, 6.659], [9.153, 5.271, 6.628], [5.13, 4.514, 8.467], [2.277, 5.012, 9.904], [9.808, 3.559, 11.535], [10.303, 4.247, 6.169], [4.221, 5.457, 6.201], [9.845, 3.221, 9.958], [0.86, 0.1, 9.386], [8.494, 9.613, 12.173], [6.332, 4.784, 9.562], [3.804, 10.355, 8.061], [9.484, 2.335, 12.547], [2.442, 7.147, 5.723], [4.506, 8.368, 6.422], [0.769, 9.697, 8.059], [0.193, 8.203, 5.96], [7.422, 8.739, 13.033], [5.932, 9.194, 12.596], [7.91, 7.113, 8.123], [4.909, 0.551, 9.01], [1.104, 0.826, 12.957], [7.689, 4.542, 8.693], [4.47, 1.957, 9.693], [3.37, 6.848, 8.255], [3.56, 10.305, 12.531], [9.03, 7.633, 10.45], [10.423, 1.673, 13.734], [0.929, 6.561, 24.208], [0.92, 2.559, 22.64], [0.928, 5.084, 22.824], [4.427, 1.307, 24.22], [0.817, 0.818, 18.954], [6.354, 10.252, 19.195], [2.678, 5.41, 24.64], [1.002, 2.211, 20.512], [2.618, 3.61, 20.95], [5.36, 6.965, 18.566], [6.176, 3.97, 23.114], [6.178, 0.159, 24.647], [0.925, 1.304, 24.22], [7.924, 10.338, 22.826], [6.415, 9.521, 17.158], [2.915, 1.2, 20.189], [0.933, 3.637, 19.03], [6.294, 4.672, 17.224], [6.286, 5.064, 19.309], [4.5, 2.486, 20.426], [7.927, 6.56, 24.211], [4.423, 7.808, 22.633], [0.927, 10.339, 22.819], [9.625, 4.86, 19.387], [2.675, 2.601, 24.595], [7.922, 2.56, 22.635], [4.331, 4.254, 19.245], [9.615, 10.249, 19.375], [6.179, 7.85, 24.588], [7.926, 1.309, 24.219], [4.428, 10.335, 22.832], [2.677, 3.969, 23.119], [9.722, 3.638, 20.992], [2.541, 8.919, 20.888], [6.118, 1.172, 20.712], [8.081, 6.234, 18.963], [6.176, 9.222, 23.116], [9.676, 9.225, 23.105], [5.897, 7.695, 16.828], [2.421, 9.998, 19.037], [8.01, 8.862, 19.108], [4.427, 6.555, 24.215], [2.67, 7.853, 24.586], [9.669, 2.605, 24.596], [7.922, 7.81, 22.626], [0.89, 7.498, 20.53], [4.446, 9.604, 19.204], [9.678, 5.415, 24.638], [4.426, 5.084, 22.825], [9.68, 1.162, 20.847], [9.677, 7.856, 24.576], [4.438, 7.784, 20.336], [4.423, 2.556, 22.635], [2.675, 9.221, 23.111], [6.122, 6.435, 20.815], [9.479, 4.934, 17.122], [9.705, 8.94, 21.018], [6.198, 8.954, 20.908], [7.904, 7.519, 20.604], [9.678, 0.161, 24.636], [6.177, 5.409, 24.639], [2.458, 9.863, 16.951], [0.538, 8.75, 18.906], [7.906, 2.276, 20.551], [2.672, 0.158, 24.639], [7.918, 3.702, 19.127], [7.926, 5.088, 22.823], [0.929, 7.81, 22.622], [6.174, 2.601, 24.59], [9.675, 3.972, 23.119], [6.201, 3.714, 20.963], [7.529, 9.084, 14.618], [6.933, 1.296, 16.14], [9.667, 6.365, 20.874], [7.631, 6.874, 16.234], [7.247, 3.54, 15.293], [0.014, 6.701, 12.42], [0.702, 6.153, 18.926], [0.601, 2.653, 14.794], [4.194, 7.632, 15.808], [0.91, 7.412, 16.149], [8.016, 0.956, 18.936], [2.444, 4.926, 19.167], [8.136, 5.021, 15.857], [9.304, 9.74, 17.047], [2.64, 6.561, 12.112], [8.138, 10.45, 15.795], [2.71, 4.634, 13.825], [2.522, 4.672, 11.979], [5.842, 2.814, 16.729], [2.246, 3.725, 15.608], [2.636, 5.087, 17.351], [4.263, 2.848, 15.893], [2.771, 6.334, 20.506], [2.89, 7.815, 18.49], [2.562, 8.04, 16.695], [5.392, 1.96, 18.382], [9.687, 7.487, 17.423]]}, "structure_after_r2SCAN": {"cell_angstrom": [10.5, 10.5, 30.0], "elements": "O Si O O O Si Si Si Si O O Si O O Si O O Si O O O Si O O O O O Si Si Si O O O O O Si O Si O Si O O O Si Si O O O Si Si O O Si O Si O O O O O O Si O O Si O O O O O O Si Hf O O Hf O Hf O Hf O O Hf O Hf O O O O O Hf Hf Hf O O Hf O O O Hf O Hf O Hf O O O O Hf Hf Hf Hf O Hf O O O Hf O O O O O Hf O Hf O O O O Hf O O O O Hf O O O O O Hf O O O O O O O O O O O O Nb Nb O O Nb O Nb Nb Dy O O O O Nb O Dy", "tags": "00010110100001111010110111100011010001011100000110011110100001100101011122221121112222111111222122112222111122111222211221212211111221112122221111111111111111111111111111", "positions_angstrom": [[9.705, 2.914, 5.435], [5.353, 4.503, 6.846], [2.316, 9.972, 5.96], [6.229, 3.706, 10.745], [0.91, 6.389, 7.776], [9.194, 6.098, 12.718], [5.148, 10.311, 11.836], [0.956, 6.766, 6.176], [8.881, 9.237, 10.615], [6.154, 0.969, 8.041], [7.594, 1.298, 5.873], [10.492, 2.656, 8.586], [0.578, 3.699, 7.49], [7.438, 9.095, 9.802], [5.106, 2.575, 11.067], [1.432, 7.437, 10.051], [2.068, 10.352, 10.47], [9.18, 1.547, 6.212], [5.094, 10.014, 10.246], [6.654, 5.392, 6.467], [0.895, 3.916, 11.94], [2.102, 10.248, 12.086], [1.204, 1.643, 8.963], [9.534, 0.644, 14.544], [7.906, 7.12, 12.828], [5.713, 1.353, 11.969], [8.901, 4.833, 11.74], [7.882, 5.614, 7.472], [3.874, 9.891, 6.496], [2.011, 6.292, 8.961], [9.338, 5.45, 14.213], [6.515, 6.344, 10.135], [5.508, 2.968, 6.329], [1.475, 8.81, 12.424], [10.183, 0.298, 5.862], [0.75, 9.684, 6.425], [4.953, 0.424, 5.794], [7.627, 7.458, 9.65], [9.308, 1.839, 7.81], [1.437, 7.391, 11.671], [9.974, 10.295, 10.129], [3.918, 3.346, 11.808], [0.666, 5.363, 5.353], [6.073, 1.426, 6.476], [3.725, 6.947, 6.659], [9.153, 5.271, 6.628], [5.13, 4.514, 8.467], [2.274, 5.005, 9.895], [9.877, 3.541, 11.532], [10.303, 4.247, 6.169], [4.221, 5.457, 6.201], [9.841, 3.189, 9.96], [0.91, 0.095, 9.38], [8.618, 9.559, 12.181], [6.336, 4.787, 9.562], [3.804, 10.355, 8.061], [9.563, 2.333, 12.567], [2.442, 7.147, 5.723], [4.506, 8.368, 6.422], [0.769, 9.697, 8.059], [0.193, 8.203, 5.96], [7.536, 8.698, 13.029], [6.058, 9.184, 12.573], [7.91, 7.113, 8.123], [4.909, 0.551, 9.01], [1.212, 0.831, 12.869], [7.689, 4.542, 8.693], [4.474, 1.942, 9.718], [3.37, 6.848, 8.255], [3.669, 10.299, 12.513], [9.089, 7.584, 10.435], [10.553, 1.648, 13.7], [1.384, 6.472, 24.059], [1.375, 2.47, 22.491], [1.383, 4.996, 22.675], [4.882, 1.218, 24.071], [1.272, 0.757, 18.824], [6.832, 10.088, 19.129], [3.133, 5.322, 24.491], [1.428, 2.145, 20.359], [3.034, 3.571, 20.791], [5.813, 6.925, 18.453], [6.631, 3.882, 22.965], [6.634, 0.07, 24.498], [1.38, 1.215, 24.071], [8.38, 10.249, 22.677], [6.868, 9.382, 17.115], [3.385, 1.186, 19.994], [1.342, 3.567, 18.902], [6.732, 4.802, 16.967], [6.736, 5.004, 19.139], [4.943, 2.486, 20.268], [8.382, 6.471, 24.062], [4.878, 7.719, 22.484], [1.382, 10.25, 22.67], [10.081, 4.81, 19.239], [3.13, 2.512, 24.446], [8.377, 2.472, 22.486], [4.758, 4.364, 19.214], [10.069, 10.18, 19.214], [6.634, 7.761, 24.439], [8.381, 1.22, 24.07], [4.883, 10.246, 22.682], [3.132, 3.88, 22.97], [10.142, 3.571, 20.839], [2.991, 8.865, 20.723], [6.523, 1.122, 20.487], [8.513, 6.144, 18.839], [6.631, 9.133, 22.967], [10.131, 9.136, 22.956], [6.445, 7.542, 16.705], [2.905, 9.965, 18.867], [8.482, 8.781, 19.03], [4.882, 6.466, 24.066], [3.125, 7.764, 24.436], [10.124, 2.516, 24.447], [8.377, 7.721, 22.476], [1.35, 7.47, 20.383], [4.911, 9.529, 19.114], [10.133, 5.327, 24.489], [4.881, 4.995, 22.676], [10.106, 1.101, 20.677], [10.132, 7.767, 24.426], [4.896, 7.692, 20.214], [4.878, 2.468, 22.486], [3.13, 9.132, 22.962], [6.584, 6.337, 20.678], [10.088, 4.961, 16.991], [10.194, 8.874, 20.871], [6.668, 8.853, 20.806], [8.374, 7.408, 20.47], [10.133, 0.072, 24.487], [6.632, 5.32, 24.49], [3.054, 10.011, 16.8], [1.027, 8.712, 18.745], [8.339, 2.219, 20.362], [3.127, 0.07, 24.49], [8.388, 3.628, 18.901], [8.381, 4.999, 22.674], [1.384, 7.721, 22.473], [6.629, 2.513, 24.44], [10.13, 3.884, 22.97], [6.69, 3.644, 20.802], [7.667, 9.011, 14.613], [7.131, 1.164, 16.082], [10.147, 6.292, 20.722], [8.273, 6.882, 16.196], [7.886, 3.351, 15.374], [0.145, 6.699, 12.38], [1.186, 6.117, 18.776], [0.782, 2.585, 14.765], [4.793, 7.625, 15.612], [1.501, 7.542, 15.881], [8.43, 0.865, 18.778], [2.864, 4.862, 19.029], [8.621, 4.958, 15.872], [9.698, 9.662, 16.93], [2.783, 6.565, 12.049], [8.388, 10.339, 15.788], [2.728, 4.662, 13.804], [2.586, 4.673, 11.955], [6.249, 2.839, 16.503], [2.565, 3.529, 15.507], [3.059, 4.842, 17.228], [4.705, 2.856, 15.592], [3.223, 6.34, 20.318], [3.35, 7.807, 18.148], [3.154, 8.199, 16.39], [5.779, 2.295, 18.236], [10.343, 7.436, 17.206]]}, "notes_on_the_results": {"known_limit": "Where our DFT code holds a lanthanide's 4f shell in the core, it uses pslibrary's PAW files with an added f projector. That projector was set by agreement with VASP, so a repeat in VASP isn't wholly independent. "}, "run_times": ["melt and quench of 2 cells with the learned potential PET-MAD, 64 runs (170 atoms): 2,602 to 6,623 s each on 4 vCPUs (AMD EPYC, Intel Xeon).", "r²SCAN relaxation in our DFT code, 128 runs (170 atoms): 112 to 731 s each on 16 vCPUs (AMD EPYC, Intel Xeon).", "HSE06 single point in our DFT code, 4 runs (170 atoms): 587 to 910 s each on 16 vCPUs (AMD EPYC, Intel Xeon)."]}